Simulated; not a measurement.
{"material": "AlP₀.₅₆₂₅Sb₀.₄₃₇₅/MgS on GaAs(110)", "family": "junctions between semiconductors of different families", "design": {"substrate": "GaAs", "face": "110", "first": "AlP0.5625Sb0.4375", "second": "MgS"}, "junction": "AlP₀.₅₆₂₅Sb₀.₄₃₇₅/MgS on GaAs(110)", "substrate": "GaAs", "face": "110", "method": "VASP. Each layer is strained to the substrate's lattice and relaxed in r²SCAN+rVV10. Its band edges are HSE06's, plus the shift that spin–orbit coupling gives the valence edge in r²SCAN. A superlattice of the two, relaxed in r²SCAN, lines them up. An alloy's conduction edge is the centre of its lowest unfolded valley. Its valence edge comes from the centre of its cell's three top levels, split again by the standard three-band formula, with its parents' calculated splitting under this strain and the cell's own strength of spin–orbit coupling.", "check_against_measurements": {"summary": "Against 14 measured junctions between families, the barrier for holes missed by 0.38 eV on average and by up to 0.75. Ten have germanium or its tin alloy as one side, six of them from one laboratory, and all ten steps came out too large in size. Only two join a III–V to a II–VI, and both came out about 0.2 eV too small. The other two, with silicon and copper chloride, came out 0.6 eV too small, and silicon-rich layers were left out of these rules after that was seen. Ten were measured on (001), where the offset depends on the interface's make-up, and all were calculated on (110). Barriers for electrons missed by 0.34 on average, their changes were no better than predicting none, and the gaps weren't scored.", "properties": {"barrier for holes": {"bar": "missed, with values 0.38 eV off on average against a bar of 0.34, though its error in a change is 0.17 where predicting no change has 0.49", "least_change_taken_as_resolved": "0.65 eV"}}, "failed": {"barrier for electrons": "an error in a change of 0.34 eV, against a bar of 0.17 and 0.33 for predicting no change"}}, "limits": "The atoms are at rest and the interfaces abrupt. Each layer is taken as coherent and uniform, whether or not it could be grown so. This method's gaps are mostly too small, by up to about 0.3 eV in cubic III–V compounds, 0.5 in cubic II–VI ones and 0.9 in ZnO, so it can close a narrow gap that is really open. Real interfaces between families mix and dope each other, which is left out. Against the centre of the top levels in cells of 256 atoms, in r²SCAN without spin–orbit coupling, an alloy's valence edge was mostly within 0.04 eV, but up to 0.12 too low in alloys of very unlike anions, whose highest, partly localised level lay up to 0.18 above it. The small cell also mixes the valleys, so the conduction edge can lie 0.3 eV above the cell's lowest level, and is then uncertain by about 0.1.", "definition": "A barrier is the step in energy that a carrier meets in passing from the first layer into the second, as the mean of the superlattice's two interfaces. For electrons it is the second layer's conduction edge less the first's, and for holes the first layer's valence edge less the second's.", "barriers_eV": {"HSE06": {"electrons": 0.485, "holes": 2.815}, "HSE06 with spin–orbit coupling": {"electrons": 0.485, "holes": 2.886}}, "alignment_as_calculated": "of type I, with both carriers in the first layer, though its smaller barrier is near enough to zero for the method's error to change the type", "first_layer": {"material": "AlP0.5625Sb0.4375", "cell": "one special quasirandom structure of 32 atoms", "unstrained_a_by_Vegards_law_A": 5.77, "mean_strain_in_plane_percent": -2.06, "strain_along_growth_axis_percent": 1.24, "mean_tensile_stress_in_plane_GPa": -2.8, "mean_bond_lengths_A": {"Al–P": 2.382, "Al–Sb": 2.608}, "band_gap_eV": {"HSE06": 1.254, "HSE06 with spin–orbit coupling": 1.162}, "HSE06_valleys_above_conduction_edge_eV": {"X": [0.25, 0.24, 0.0], "Δ": [0.38, 0.37, 0.13], "L": [1.29, 1.3, 0.93, 0.95], "Γ": [1.5]}, "splitting_of_top_two_valence_bands_from_its_parents_under_this_strain_eV": 0.147, "small_cells_own_highest_level_above_the_valence_edge_eV": 0.213, "structure_before_relaxing": {"cell_A": [[7.992, 0.0, 0.0], [0.0, 11.302, 0.0], [0.0, 0.0, 8.263]], "symbols": ["Al", "P", "Al", "P", "Al", "Sb", "Al", "P", "Al", "P", "Al", "P", "Al", "Sb", "Al", "Sb", "Al", "P", "Al", "P", "Al", "P", "Al", "Sb", "Al", "P", "Al", "Sb", "Al", "Sb", "Al", "Sb"], "positions_A": [[0.0, 0.0, 1.033], [0.0, 1.413, 3.099], [1.998, 2.826, 3.099], [1.998, 4.238, 1.033], [0.0, 0.0, 5.164], [0.0, 1.413, 7.23], [1.998, 2.826, 7.23], [1.998, 4.238, 5.164], [0.0, 5.651, 1.033], [0.0, 7.064, 3.099], [1.998, 8.476, 3.099], [1.998, 9.889, 1.033], [0.0, 5.651, 5.164], [0.0, 7.064, 7.23], [1.998, 8.476, 7.23], [1.998, 9.889, 5.164], [3.996, 0.0, 1.033], [3.996, 1.413, 3.099], [5.994, 2.826, 3.099], [5.994, 4.238, 1.033], [3.996, 0.0, 5.164], [3.996, 1.413, 7.23], [5.994, 2.826, 7.23], [5.994, 4.238, 5.164], [3.996, 5.651, 1.033], [3.996, 7.064, 3.099], [5.994, 8.476, 3.099], [5.994, 9.889, 1.033], [3.996, 5.651, 5.164], [3.996, 7.064, 7.23], [5.994, 8.476, 7.23], [5.994, 9.889, 5.164]]}, "structure_after_relaxing": {"cell_A": [[7.992, 0.0, 0.0], [0.0, 11.302, 0.0], [0.0, 0.0, 8.261]], "symbols": ["Al", "P", "Al", "P", "Al", "Sb", "Al", "P", "Al", "P", "Al", "P", "Al", "Sb", "Al", "Sb", "Al", "P", "Al", "P", "Al", "P", "Al", "Sb", "Al", "P", "Al", "Sb", "Al", "Sb", "Al", "Sb"], "positions_A": [[0.164, 0.018, 1.204], [0.051, 1.51, 3.026], [2.017, 2.851, 3.078], [2.018, 4.178, 1.093], [0.006, 0.188, 4.967], [0.027, 1.455, 7.268], [2.11, 3.013, 7.234], [2.026, 4.165, 5.088], [0.011, 5.471, 1.169], [0.056, 6.961, 3.037], [2.02, 8.364, 2.953], [2.04, 9.924, 1.148], [0.177, 5.619, 5.004], [0.065, 6.954, 7.265], [1.997, 8.669, 7.423], [2.025, 9.898, 5.107], [3.848, 0.146, 1.07], [3.95, 1.482, 3.056], [5.982, 2.707, 2.955], [5.969, 4.192, 1.124], [3.978, 0.306, 5.151], [3.93, 1.491, 7.289], [5.843, 2.875, 7.417], [5.982, 4.183, 5.123], [3.982, 5.501, 1.188], [3.942, 6.965, 3.035], [5.977, 8.193, 3.078], [5.971, 9.913, 1.112], [3.834, 5.651, 4.987], [3.94, 6.964, 7.264], [6.004, 8.502, 7.212], [5.957, 9.918, 5.054]]}}, "second_layer": {"material": "MgS", "cell": "four atoms", "unstrained_a_by_Vegards_law_A": 5.647, "mean_strain_in_plane_percent": 0.07, "strain_along_growth_axis_percent": -0.15, "mean_tensile_stress_in_plane_GPa": -0.1, "mean_bond_lengths_A": {"Mg–S": 2.445}, "band_gap_eV": {"HSE06": 4.554, "HSE06 with spin–orbit coupling": 4.532}, "HSE06_valleys_above_conduction_edge_eV": {"Γ": [0.0], "X": [0.29, 0.29, 0.29], "Δ": [0.49, 0.49, 0.5], "L": [1.71, 1.71, 1.72, 1.72]}, "r2SCAN_splitting_of_top_two_valence_bands_eV": 0.009, "structure_before_relaxing": {"cell_A": [[3.996, 0.0, 0.0], [0.0, 5.651, 0.0], [0.0, 0.0, 3.991]], "symbols": ["Mg", "S", "Mg", "S"], "positions_A": [[0.0, 0.0, 0.998], [0.0, 1.413, 2.994], [1.998, 2.826, 2.994], [1.998, 4.238, 0.998]]}, "structure_after_relaxing": {"cell_A": [[3.996, 0.0, 0.0], [0.0, 5.651, 0.0], [0.0, 0.0, 3.987]], "symbols": ["Mg", "S", "Mg", "S"], "positions_A": [[-0.0, -0.001, 0.997], [0.0, 1.414, 2.99], [1.998, 2.824, 2.99], [1.998, 4.239, 0.997]]}}, "superlattice_before_relaxing": {"cell_A": [[7.992, 0.0, 0.0], [0.0, 11.302, 0.0], [0.0, 0.0, 32.471]], "symbols": ["Al", "P", "Al", "P", "Al", "Sb", "Al", "P", "Al", "P", "Al", "P", "Al", "Sb", "Al", "Sb", "Al", "P", "Al", "P", "Al", "P", "Al", "Sb", "Al", "P", "Al", "Sb", "Al", "Sb", "Al", "Sb", "Al", "P", "Al", "P", "Al", "Sb", "Al", "P", "Al", "P", "Al", "P", "Al", "Sb", "Al", "Sb", "Al", "P", "Al", "P", "Al", "P", "Al", "Sb", "Al", "P", "Al", "Sb", "Al", "Sb", "Al", "Sb", "Mg", "S", "Mg", "S", "Mg", "S", "Mg", "S", "Mg", "S", "Mg", "S", "Mg", "S", "Mg", "S", "Mg", "S", "Mg", "S", "Mg", "S", "Mg", "S", "Mg", "S", "Mg", "S", "Mg", "S", "Mg", "S", "Mg", "S", "Mg", "S", "Mg", "S", "Mg", "S", "Mg", "S", "Mg", "S", "Mg", "S", "Mg", "S", "Mg", "S", "Mg", "S", "Mg", "S", "Mg", "S", "Mg", "S", "Mg", "S", "Mg", "S", "Mg", "S"], "positions_A": [[0.164, 0.018, 1.204], [0.051, 1.51, 3.026], [2.017, 2.851, 3.078], [2.018, 4.178, 1.093], [0.006, 0.188, 4.967], [0.027, 1.455, 7.268], [2.11, 3.013, 7.234], [2.026, 4.165, 5.088], [0.011, 5.471, 1.169], [0.056, 6.961, 3.037], [2.02, 8.364, 2.953], [2.04, 9.924, 1.148], [0.177, 5.619, 5.004], [0.065, 6.954, 7.265], [1.997, 8.669, 7.423], [2.025, 9.898, 5.107], [3.848, 0.146, 1.07], [3.95, 1.482, 3.056], [5.982, 2.707, 2.955], [5.969, 4.192, 1.124], [3.978, 0.306, 5.151], [3.93, 1.491, 7.289], [5.843, 2.875, 7.417], [5.982, 4.183, 5.123], [3.982, 5.501, 1.188], [3.942, 6.965, 3.035], [5.977, 8.193, 3.078], [5.971, 9.913, 1.112], [3.834, 5.651, 4.987], [3.94, 6.964, 7.264], [6.004, 8.502, 7.212], [5.957, 9.918, 5.054], [0.164, 0.018, 9.466], [0.051, 1.51, 11.288], [2.017, 2.851, 11.339], [2.018, 4.178, 9.354], [0.006, 0.188, 13.228], [0.027, 1.455, 15.53], [2.11, 3.013, 15.495], [2.026, 4.165, 13.349], [0.011, 5.471, 9.431], [0.056, 6.961, 11.298], [2.02, 8.364, 11.214], [2.04, 9.924, 9.409], [0.177, 5.619, 13.266], [0.065, 6.954, 15.526], [1.997, 8.669, 15.685], [2.025, 9.898, 13.368], [3.848, 0.146, 9.332], [3.95, 1.482, 11.317], [5.982, 2.707, 11.216], [5.969, 4.192, 9.385], [3.978, 0.306, 13.412], [3.93, 1.491, 15.55], [5.843, 2.875, 15.678], [5.982, 4.183, 13.385], [3.982, 5.501, 9.45], [3.942, 6.965, 11.296], [5.977, 8.193, 11.34], [5.971, 9.913, 9.373], [3.834, 5.651, 13.249], [3.94, 6.964, 15.526], [6.004, 8.502, 15.473], [5.957, 9.918, 13.315], [0.0, 11.301, 17.519], [0.0, 1.414, 19.513], [1.998, 2.824, 19.513], [1.998, 4.239, 17.519], [0.0, 11.301, 21.506], [0.0, 1.414, 23.5], [1.998, 2.824, 23.5], [1.998, 4.239, 21.506], [0.0, 11.301, 25.493], [0.0, 1.414, 27.487], [1.998, 2.824, 27.487], [1.998, 4.239, 25.493], [0.0, 11.301, 29.48], [0.0, 1.414, 31.474], [1.998, 2.824, 31.474], [1.998, 4.239, 29.48], [0.0, 5.65, 17.519], [0.0, 7.065, 19.513], [1.998, 8.475, 19.513], [1.998, 9.89, 17.519], [0.0, 5.65, 21.506], [0.0, 7.065, 23.5], [1.998, 8.475, 23.5], [1.998, 9.89, 21.506], [0.0, 5.65, 25.493], [0.0, 7.065, 27.487], [1.998, 8.475, 27.487], [1.998, 9.89, 25.493], [0.0, 5.65, 29.48], [0.0, 7.065, 31.474], [1.998, 8.475, 31.474], [1.998, 9.89, 29.48], [3.996, 11.301, 17.519], [3.996, 1.414, 19.513], [5.994, 2.824, 19.513], [5.994, 4.239, 17.519], [3.996, 11.301, 21.506], [3.996, 1.414, 23.5], [5.994, 2.824, 23.5], [5.994, 4.239, 21.506], [3.996, 11.301, 25.493], [3.996, 1.414, 27.487], [5.994, 2.824, 27.487], [5.994, 4.239, 25.493], [3.996, 11.301, 29.48], [3.996, 1.414, 31.474], [5.994, 2.824, 31.474], [5.994, 4.239, 29.48], [3.996, 5.65, 17.519], [3.996, 7.065, 19.513], [5.994, 8.475, 19.513], [5.994, 9.89, 17.519], [3.996, 5.65, 21.506], [3.996, 7.065, 23.5], [5.994, 8.475, 23.5], [5.994, 9.89, 21.506], [3.996, 5.65, 25.493], [3.996, 7.065, 27.487], [5.994, 8.475, 27.487], [5.994, 9.89, 25.493], [3.996, 5.65, 29.48], [3.996, 7.065, 31.474], [5.994, 8.475, 31.474], [5.994, 9.89, 29.48]]}, "superlattice_after_relaxing": {"cell_A": [[7.992, 0.0, 0.0], [0.0, 11.302, 0.0], [0.0, 0.0, 32.471]], "symbols": ["Al", "P", "Al", "P", "Al", "Sb", "Al", "P", "Al", "P", "Al", "P", "Al", "Sb", "Al", "Sb", "Al", "P", "Al", "P", "Al", "P", "Al", "Sb", "Al", "P", "Al", "Sb", "Al", "Sb", "Al", "Sb", "Al", "P", "Al", "P", "Al", "Sb", "Al", "P", "Al", "P", "Al", "P", "Al", "Sb", "Al", "Sb", "Al", "P", "Al", "P", "Al", "P", "Al", "Sb", "Al", "P", "Al", "Sb", "Al", "Sb", "Al", "Sb", "Mg", "S", "Mg", "S", "Mg", "S", "Mg", "S", "Mg", "S", "Mg", "S", "Mg", "S", "Mg", "S", "Mg", "S", "Mg", "S", "Mg", "S", "Mg", "S", "Mg", "S", "Mg", "S", "Mg", "S", "Mg", "S", "Mg", "S", "Mg", "S", "Mg", "S", "Mg", "S", "Mg", "S", "Mg", "S", "Mg", "S", "Mg", "S", "Mg", "S", "Mg", "S", "Mg", "S", "Mg", "S", "Mg", "S", "Mg", "S", "Mg", "S", "Mg", "S"], "positions_A": [[0.136, 0.144, 1.095], [0.046, 1.68, 2.895], [2.012, 3.042, 3.045], [1.999, 4.38, 1.099], [0.004, 0.363, 4.855], [0.026, 1.623, 7.172], [2.108, 3.185, 7.193], [2.031, 4.337, 5.055], [0.008, 5.667, 1.108], [0.055, 7.149, 2.973], [2.007, 8.562, 2.908], [1.999, 10.028, 1.05], [0.179, 5.785, 4.928], [0.065, 7.132, 7.188], [1.997, 8.844, 7.369], [2.031, 10.087, 5.061], [3.867, 0.134, 1.164], [3.958, 1.658, 3.0], [5.987, 2.916, 2.879], [5.996, 4.386, 1.036], [3.986, 0.494, 5.101], [3.935, 1.672, 7.23], [5.85, 3.052, 7.359], [5.98, 4.357, 5.066], [3.991, 5.658, 1.081], [3.941, 7.151, 2.919], [5.984, 8.38, 3.042], [6.0, 9.968, 0.985], [3.835, 5.829, 4.882], [3.942, 7.142, 7.172], [6.006, 8.683, 7.192], [5.956, 10.096, 5.024], [0.163, 0.194, 9.38], [0.051, 1.685, 11.205], [2.013, 3.038, 11.286], [2.016, 4.362, 9.301], [-0.003, 0.347, 13.132], [0.024, 1.517, 15.464], [2.104, 3.055, 15.341], [2.017, 4.365, 13.3], [0.011, 5.656, 9.359], [0.057, 7.145, 11.226], [2.023, 8.542, 11.163], [2.041, 10.101, 9.352], [0.167, 5.834, 13.203], [0.025, 7.093, 15.502], [1.996, 8.727, 15.59], [2.027, 10.068, 13.322], [3.851, 0.32, 9.256], [3.951, 1.667, 11.221], [5.986, 2.89, 11.152], [5.973, 4.374, 9.321], [3.992, 0.465, 13.279], [3.955, 1.618, 15.373], [5.866, 2.946, 15.524], [5.992, 4.377, 13.317], [3.984, 5.684, 9.367], [3.942, 7.137, 11.224], [5.976, 8.364, 11.35], [5.971, 10.084, 9.371], [3.845, 5.843, 13.188], [3.97, 7.094, 15.492], [5.995, 8.678, 15.578], [5.961, 10.064, 13.366], [0.002, 11.175, 17.638], [0.0, 1.247, 19.648], [2.005, 2.623, 19.527], [2.032, 4.039, 17.5], [0.001, 11.114, 21.612], [0.001, 1.242, 23.587], [1.998, 2.649, 23.533], [1.994, 4.057, 21.523], [0.001, 11.126, 25.576], [-0.001, 1.231, 27.574], [1.999, 2.63, 27.529], [1.998, 4.053, 25.538], [0.004, 11.131, 29.585], [0.036, 1.335, 31.556], [2.0, 2.82, 31.601], [1.999, 4.062, 29.498], [-0.0, 5.414, 17.633], [-0.004, 6.891, 19.592], [2.002, 8.296, 19.551], [2.047, 9.842, 17.616], [0.001, 5.478, 21.585], [0.001, 6.885, 23.578], [1.998, 8.299, 23.563], [1.994, 9.702, 21.559], [0.002, 5.467, 25.571], [-0.0, 6.893, 27.563], [1.999, 8.308, 27.55], [1.998, 9.717, 25.555], [0.011, 5.454, 29.545], [0.042, 6.875, 31.566], [2.001, 8.411, 31.596], [2.001, 9.727, 29.538], [3.986, 11.36, 17.39], [3.992, 1.23, 19.554], [5.982, 2.613, 19.6], [5.952, 4.032, 17.597], [3.99, 11.114, 21.548], [3.992, 1.232, 23.549], [5.991, 2.644, 23.561], [5.994, 4.064, 21.568], [3.993, 11.133, 25.562], [3.997, 1.226, 27.578], [5.993, 2.638, 27.544], [5.992, 4.058, 25.555], [3.993, 11.143, 29.611], [3.964, 1.334, 31.612], [5.996, 2.763, 31.598], [5.995, 4.066, 29.52], [3.988, 5.483, 17.676], [3.994, 6.9, 19.647], [5.983, 8.301, 19.54], [5.941, 9.829, 17.588], [3.991, 5.464, 21.611], [3.993, 6.885, 23.59], [5.991, 8.294, 23.531], [5.994, 9.711, 21.54], [3.992, 5.466, 25.576], [3.996, 6.893, 27.562], [5.992, 8.304, 27.478], [5.992, 9.725, 25.505], [3.988, 5.451, 29.537], [3.958, 6.874, 31.549], [5.995, 8.248, 31.372], [5.991, 9.733, 29.439]]}, "run_times": ["r²SCAN+rVV10 relaxation of a strained layer in VASP, 2 runs (4 to 32 atoms): 64 to 1,387 s each on 16 vCPUs (AMD EPYC, Intel Xeon).", "r²SCAN and HSE06 levels of a strained layer in VASP, 2 runs (4 to 32 atoms): 69 to 505 s each on 16 vCPUs (AMD EPYC, Intel Xeon).", "r²SCAN levels of a strained layer, without and with spin–orbit coupling, in VASP, 2 runs (4 to 32 atoms): 46 to 435 s each on 16 vCPUs (AMD EPYC).", "r²SCAN relaxation of the superlattice in VASP (128 atoms): 3,065 s on 60 vCPUs (AMD EPYC)."]}